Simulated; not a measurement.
{"formula": "K2BaMnBr6", "space_group": "P2_1/c", "property": "orbital make-up of the electronic states", "method": {"name": "r²SCAN+U+rVV10 (U = 1.7 eV on Mn), with Löwdin's projections of the states", "program": "our DFT code", "known_error": "In our tests on eleven compounds of Cr to Ni, VASP's U, which acts on other orbitals than our DFT code's, gave the d states 1 to 9 points more of the valence edge, in one made the lowest empty state another band's, and moved the d states' centre up by up to 0.4 eV and the anion's p down by up to 0.6 in the five where those were compared, while another choice of orbitals often changes a share by 10 to 60% of itself."}, "notes": ["Our DFT code projects the states on free atoms' orbitals, made orthogonal by Löwdin's method, and our own script averages over energy, so counts and shares are approximate.", "A shell's centre is the mean energy of the middle 80% of its filled states, over all its element's atoms, and its marks are the means around their 10% and 90% points. Its count includes its share of the bonds, so a formally empty shell has one too.", "Energies are from the valence-band top, and states are counted down to −12 eV, or −17 for K 3p, Ba 5p and Br 4p. A shell may have gaps between its marks, so its centre is a mean and needn't be a level. Weight in a distant band can pull a mark far out, and the centre too.", "The U lowers the filled states of the shell that it acts on and raises the empty ones, so these figures depend on its size.", "The shares of the highest filled and the lowest empty state are means over any states that are degenerate with them. Those within 0.3 eV can differ, since a flatter band nearby can outweigh that state.", "The rest of the states lies in shells that aren't named, such as most elements' outer s, or in no orbital, as between the atoms. At the lowest empty state it is so large that the named shells are a poor description. Most metals' empty p shells aren't projected on, so their neighbours' counts and shares take in part of that weight.", "The empty d shell of Ba is projected on for the shares, and not for the counts.", "The d shell of Ba is wide enough to take in part of the neighbours' states, so its weight in the filled states can be too high.", "These states are calculated without spin–orbit coupling, which would split Ba 5p and Br 4p.", "The remaining notes are on the crystal's structure and ground state.", "In our tests on five chlorides and bromides, the gap in r²SCAN with a U was up to 1.5 eV too narrow.", "r²SCAN+U+rVV10 can choose the wrong magnetic order, or give one to a crystal that really has none."], "caution": "The crystal's structure or ground state is in some doubt; see the notes after the results.", "structure": {"cell": {"a": 7.49, "b": 8.124, "c": 13.195, "beta": 123.15}, "sites": [["K", "4e", 0.2918, 0.0908, 0.7568], ["Ba", "2a", 0, 0, 0], ["Mn", "2d", 0.5, 0, 0.5], ["Br", "4e", 0.1481, 0.0385, 0.2744], ["Br", "4e", 0.265, 0.669, 0.0618], ["Br", "4e", 0.4072, 0.2105, 0.0656]], "relaxed_in": "r²SCAN+U+rVV10 (U = 1.7 eV on Mn)", "starting_structure": "a calculated one from the Alexandria database"}, "values": {"filled_shells": {"K 3p": {"electrons_per_atom": 6.0, "centre_eV": -12.18, "lower_mark_eV": -12.2, "upper_mark_eV": -12.1}, "Ba 5p": {"electrons_per_atom": 6.0, "centre_eV": -11.46, "lower_mark_eV": -12.2, "upper_mark_eV": -11.4}, "Mn 3d": {"electrons_per_atom": 5.2, "centre_eV": -2.96, "lower_mark_eV": -3.6, "upper_mark_eV": -0.8}, "Br 4p": {"electrons_per_atom": 5.7, "centre_eV": -1.38, "lower_mark_eV": -2.7, "upper_mark_eV": -0.6}}, "shares_within_0.3_eV_of_the_valence_band_top_percent": {"Br 4p": 73, "Mn 3d": 23, "Ba 5d": 2, "the rest": 3}, "shares_within_0.3_eV_of_the_conduction_band_bottom_percent": {"Mn 3d": 84, "Ba 5d": 6, "Br 4p": 2, "the rest": 8}, "shares_of_the_highest_filled_state_percent": {"Br 4p": 75, "Mn 3d": 23, "the rest": 2}, "shares_of_the_lowest_empty_state_percent": {"Br 4p": 3, "Ba 5d": 1, "the rest": 96}, "other_spins_edge_below_the_valence_band_top_eV": 0.49, "other_spins_edge_above_the_conduction_band_bottom_eV": 0.09, "top_and_bottom_have_opposite_spins": false}, "ground_state": {"method": "r²SCAN+U+rVV10", "program": "our DFT code", "energy_above_hull_meV_per_atom": 58, "magnetic_order": "ferromagnetic", "kind_of_order_is_decided_in_this_method": false}, "notes_on_the_results": {"notes": ["The highest energy at which K 3p holds most of the states is −12.07 eV, and the next band begins 0.55 eV above that. The highest energy at which Ba 5p holds most of the states is −11.42 eV, and the next band begins 7.75 eV above that.", "The remaining notes are on the crystal's structure and ground state.", "The magnetic order is undecided, since the lowest states are too close to rank with confidence. The spins lie 7.5 Å or more apart and hardly couple, so they would be paramagnetic at all but the lowest temperatures.", "The gap depends on the order: in r²SCAN+U+rVV10 and on the same k-points, another state, with opposed spins and no net moment, has a gap that is 0.19 eV wider."]}, "run_times": {"this_property": ["Our DFT code, r²SCAN+U+rVV10 single point with density of states, 2 runs (20 atoms, 36 k-points, 280-point k-mesh for the density of states, spin-polarised): 3.7 min each on 16 vCPUs (Intel Xeon).", "Of these, the runs added for the analysis of the shells (methods run: r²SCAN+U+rVV10) used 59 vCPU-minutes.", "Of these, the runs added for the analysis of the band edges (methods run: r²SCAN+U+rVV10) used 59 vCPU-minutes.", "A calculation may also rest on runs that weren't added for it."]}}